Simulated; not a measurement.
{"series": "The close-packed steps (A and B in turn) on Ti(0001)", "what_changes": "the terraces' width", "about": "These values are gathered from the members' own records, and the series may have further members that aren't given here. A pair of members is compared in the methods that have both. The methods disagree on it if two put it in opposite orders, each by more than any stated margin, and it's otherwise too close to tell if one is within that margin. Signs are counted likewise. A percentage is null where the mean size is within the margin. Agreement between methods doesn't show that they're right.", "quantities": [{"quantity": "the step's energy, in meV/Å", "methods_and_checks": ["Single points in VASP on PBEsol's structures, each stretched to the method's own bulk lattice, at 0 K and with no reconstruction. The slabs are about 18 Å thick, with 0.3 eV of smearing. The method missed our check against 13 measured step energies: r²SCAN+rVV10 was within 20% on Cu, Ag, Pt and Pb, but far off on TiN(111) and Nb(110). Its dipoles were 28% and 76% under two measured ones."], "members": [{"member": "5.0 Å, on (01-14)", "r²SCAN+rVV10": 90.0, "PBEsol": 94.1, "RPBE": 78.4, "LDA": 100.0}, {"member": "7.5 Å, on (01-16)", "note": "In r²SCAN+rVV10, spin lowers the thinner slab by 119 meV for each period of step, so that method's values, which are without spin, aren't of its lowest state. The other methods weren't tried with spin.", "r²SCAN+rVV10": 82.6, "PBEsol": 87.1, "RPBE": 72.6, "LDA": 92.7}, {"member": "11.3 Å, on (01-19)", "note": "In r²SCAN+rVV10, spin lowers the thinner slab by 250 meV for each period of step, so that method's values, which are without spin, aren't of its lowest state. The other methods weren't tried with spin.", "r²SCAN+rVV10": 77.6, "PBEsol": 81.8, "RPBE": 67.7, "LDA": 87.5}, {"member": "13.8 Å, on (0 1 -1 11)", "note": "In r²SCAN+rVV10, spin lowers the thinner slab by 343 meV for each period of step, so that method's values, which are without spin, aren't of its lowest state. The other methods weren't tried with spin.", "r²SCAN+rVV10": 75.7, "PBEsol": 79.5, "RPBE": 65.8, "LDA": 84.8}], "agreement": {"margin": 3.0, "all methods": {"on_each_member's_sign": {"agree": 4, "disagree": 0}, "on_each_pair's_order": {"agree": 5, "disagree": 0, "too_close_to_tell": 1}}, "PBEsol against r²SCAN+rVV10": {"on_each_member's_sign": {"agree": 4, "disagree": 0}, "on_each_pair's_order": {"agree": 5, "disagree": 0, "too_close_to_tell": 1}, "mean_difference": 4.15, "mean_absolute_difference_as_percent_of_the_mean_size": 5.1, "mean_absolute_difference_in_changes_between_members_as_percent_of_their_mean_size": 4.6}, "RPBE against r²SCAN+rVV10": {"on_each_member's_sign": {"agree": 4, "disagree": 0}, "on_each_pair's_order": {"agree": 5, "disagree": 0, "too_close_to_tell": 1}, "mean_difference": -10.3, "mean_absolute_difference_as_percent_of_the_mean_size": 12.7, "mean_absolute_difference_in_changes_between_members_as_percent_of_their_mean_size": 10.9}, "LDA against r²SCAN+rVV10": {"on_each_member's_sign": {"agree": 4, "disagree": 0}, "on_each_pair's_order": {"agree": 5, "disagree": 0, "too_close_to_tell": 1}, "mean_difference": 9.78, "mean_absolute_difference_as_percent_of_the_mean_size": 12.0, "mean_absolute_difference_in_changes_between_members_as_percent_of_their_mean_size": 6.5}}}, {"quantity": "the step's dipole, in debye for each period", "methods_and_checks": ["Single points in VASP on PBEsol's structures, each stretched to the method's own bulk lattice, at 0 K and with no reconstruction. The slabs are about 18 Å thick, with 0.3 eV of smearing. The method missed our check against 13 measured step energies: r²SCAN+rVV10 was within 20% on Cu, Ag, Pt and Pb, but far off on TiN(111) and Nb(110). Its dipoles were 28% and 76% under two measured ones."], "members": [{"member": "5.0 Å, on (01-14)", "PBEsol": 0.338, "RPBE": 0.342, "LDA": 0.315}, {"member": "7.5 Å, on (01-16)", "note": "In r²SCAN+rVV10, spin lowers the thinner slab by 119 meV for each period of step, so that method's values, which are without spin, aren't of its lowest state. The other methods weren't tried with spin.", "PBEsol": 0.355, "RPBE": 0.354, "LDA": 0.334}, {"member": "11.3 Å, on (01-19)", "note": "In r²SCAN+rVV10, spin lowers the thinner slab by 250 meV for each period of step, so that method's values, which are without spin, aren't of its lowest state. The other methods weren't tried with spin.", "PBEsol": 0.382, "RPBE": 0.379, "LDA": 0.361}, {"member": "13.8 Å, on (0 1 -1 11)", "note": "In r²SCAN+rVV10, spin lowers the thinner slab by 343 meV for each period of step, so that method's values, which are without spin, aren't of its lowest state. The other methods weren't tried with spin.", "PBEsol": 0.395, "RPBE": 0.392, "LDA": 0.373}]}]}